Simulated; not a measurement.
{"formula": "Ba3Sr2Ag", "space_group": "Immm", "property": "electric field gradients and quadrupole couplings", "method": {"name": "r²SCAN", "program": "dft", "known_error": "In our tests on 74 crystals, none a known magnet or with a U, 83 quadrupole couplings lay typically 10% from the measured ones, but small ones can be far off, and in four salts with nearly degenerate d orbitals Fe's Mössbauer splittings were mostly 1.6 to 3 times too large."}, "notes": ["The gradients are for atoms at rest. Vzz is the tensor's principal value of largest size. A coupling is the size of eQVzz/h, for the isotope's tabulated quadrupole moment Q (Stone, IAEA, INDC(NDS)-0833, 2021). A site's number counts its element's sites in the structure's order.", "The gradients are those of the magnetic state, whose order, uneven filling of the orbitals or slight distortion can give a site a gradient or an asymmetry that the structure's symmetry forbids. Where it makes a site's atoms differ, the largest is given. An NQR line leaves out the hyperfine field of that order, which would split it."], "caution": "Some of these results are doubtful; see the notes after them.", "values": {"sites": {"Ba1": {"Vzz_1e21_V_per_m2": -7.76, "asymmetry": 0.5, "Vzz_axis": "along b (towards a neighbouring Ag)", "isotope": "137Ba", "quadrupole_coupling_size_MHz": 44.3, "highest_NQR_line_MHz": 23.0}, "Ba2": {"Vzz_1e21_V_per_m2": 3.14, "asymmetry": 0.16, "Vzz_axis": "at 85° to its shortest bond (to Ag)", "isotope": "137Ba", "quadrupole_coupling_size_MHz": 17.9, "highest_NQR_line_MHz": 9.01}, "Sr": {"Vzz_1e21_V_per_m2": 1.82, "asymmetry": 0.31, "isotope": "87Sr", "quadrupole_coupling_size_MHz": 13.4, "highest_NQR_line_MHz": 2.22}, "Ag": {"Vzz_1e21_V_per_m2": 1.64, "asymmetry": 0.83}}}, "structure": {"cell": {"a": 4.539, "b": 6.58, "c": 22.783}, "sites": [["Ba", "2a", 0, 0, 0], ["Ba", "4i", 0, 0, 0.3926], ["Sr", "4i", 0, 0, 0.2027], ["Ag", "2d", 0.5, 0, 0.5]], "relaxed_in": "r²SCAN", "starting_structure": "a calculated one from the Alexandria database"}, "ground_state": {"method": "r²SCAN", "program": "dft", "energy_above_hull_meV_per_atom": null, "magnetic_order": "antiferromagnetic"}, "notes_on_the_results": {"notes": ["At Sr and Ag, a coarser mesh of k-points may change the gradient by up to a quarter, or by 0.04 × 10²¹ V/m² where it is small.", "Where the asymmetry is near 1, Vzz's sign and axis say little.", "The remaining notes are on the crystal's structure and ground state.", "Each spin is spread over several atoms or lies between them. The spin density's absolute value adds up to 2.51 μB per formula unit, and the moments within atomic spheres, without their signs, to 0.06. The state that counts as parallel spins has a net moment of 0.39 μB per formula unit, though part of that state's own spin density is opposed, so that its absolute value adds up to 1.48. DFT often gives a metal weak moments that the real one lacks, so this one's may not be real.", "In its magnetic order, a distortion strains the crystal by up to 0.2%, which is averaged out in the structure that is given.", "Another opposed order of its spins, which wasn't relaxed, may lie as low, and would have somewhat different moments and bands."]}, "run_times": {"this_property": ["r²SCAN single point with electric field gradients, 3 runs (12 atoms, spin-polarised): from 4.8 min to 11 min (both of those: 300 k-points) on 16 vCPUs (Intel Xeon), summing to 21 min.", "r²SCAN single point with electric field gradients (12 atoms, 144 k-points, spin-polarised): 9.7 min on 4 vCPUs (Intel Xeon).", "Together these used 6.3 vCPU-hours."]}}